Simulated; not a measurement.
{"what": "Modifying a surface, as before an etch: added I, on bare Ir(100)", "coverage": "1 I atom in the cell, which is 0.9 per nm², or 1/16 for each (1×1) cell of the unreconstructed face", "series": "The coverage changes, through 1, 4, 8, 12 and 16 in the cell.", "method": "Plane-wave PAW DFT in our DFT code, with a smooth cutoff centred on 570 eV, a Γ-centred 3×3 mesh, a dipole correction, and Gaussian smearing of 0.2 eV, extrapolated to zero. Slabs and gases were relaxed in r²SCAN+rVV10. RPBE and rev-vdW-DF2 are single points on the r²SCAN+rVV10 structures and lattice, and of those only rev-vdW-DF2 has dispersion. The cell keeps the untreated lattice, so a modified layer can be strained. Energies have no zero-point, thermal or spin–orbit terms, and none is a barrier. Each slab's energy had a search for lower electronic states, spin-polarised ones included. Each gas is the lowest of a few shapes, in each functional's own lowest spin, which needn't be the measured ground state.", "starting_surface": "Ir₈₀, over 117.6 Å². The slab was cut from the bulk crystal, with 5 atomic layers. The lowest 2 are held at the bulk's places. It lacks any reconstruction that needs a larger cell or another number of atoms, which the real clean face can have.", "search": "Basin hopping with short anneals, on the learned potentials PET-MAD-XS and PET-MAD-S (1.6), which have no spin, tried 6,743 structures, with the added atoms on the surface, in its bonds and beneath it. The lowest structures with other added elements were also tried here, first on a learned potential. The surface's own atoms could move, but none was added or lost. A structure didn't count if a molecule had come off, if two like added atoms had bonded, if one lay among the held atoms, or if it stood over 6 Å above the starting top. DFT calculated 6 of them and relaxed 2, with PET-MAD-S choosing the optimiser's steps. DFT ranked them without spin, apart from the few that had a search for lower states. The lowest in this cell needn't be the real surface's form, nor one that it can reach.", "known_errors": "This kind's check against measurements passed for structures, and missed for energies and levels. In r²SCAN+rVV10, 25 bond lengths of adatoms on metals, Si and Ge were off by a mean 1.3% (0.03 Å), and the commonest site was right in all 30 layers, though for I on Ni(100) the lowest structure was a rebuilt one, and not the measured overlayer. It overbound H, O, Cl and I on metals by a mean 12% of the bond to the free atom (0.41 eV in 14 cases, against a mark of 8%), and by 28% in the four with a halogen. On those 14, rev-vdW-DF2 erred by 12% and RPBE by 5%. They take the lowest calculated coverage, which can be below the measured one. In r²SCAN+rVV10, eight changes of a work function, ionisation energy or electron affinity were off by a mean 38% (0.51 eV, against a mark of 25%), and 11 of 12 measured signs were right. The largest error was 87% (2.6 eV), for O on diamond, where the search found a rebuilt layer that the real surface needn't have. Against nine measured enthalpies of reactions among main-group gases, the bare electronic energies were off by a mean 2% (0.16 eV) in r²SCAN+rVV10, 8% in RPBE, 5% in rev-vdW-DF2 and 2% in HSE06. Against four of tungsten's fluorides, which also lack spin–orbit coupling, r²SCAN+rVV10 overbound by a mean 7% (0.9 eV). Removal energies haven't been checked against measurements, and aren't etch rates. They can jump by several eV between coverages, with how well the hole heals. Of about 1,600 whose remaining atoms another calculation also reached, a fifth were over 10% lower with the rest in its lowest known form. RPBE's removal energies can be far below the others'. In one test each on Si, TiN and HfO₂, relaxing the slabs in RPBE at its own volume raised them by 1, 5 and 19% (up to 0.65 eV), which closed under a fifth of that difference. A second search, twice as hard and from another seed, ended over 0.05 eV a cell above or below the first in 3 of 78 plain overlayers, and in 33 of 76 rebuilt layers. Those 33 differed by a median 3% of the mean reaction energy (0.04 eV), and four by over 10%. On the same structures and one k-point, VASP differed from our DFT code by a mean 0.7% in both 173 reaction energies (0.01 eV) and 100 removal energies (0.03 eV).", "lowest_structure_in_r²SCAN+rVV10": "The added atoms lie on the surface, and break none of its back bonds.", "reaction_energies_eV (negative is downhill)": [{"reaction": "1/2 I₂(g) → I(surface)", "mean_from_the_starting_surface": {"r²SCAN+rVV10": -2.79, "RPBE": -1.8, "rev-vdW-DF2": -2.43}, "methods_on_its_sign": "they agree"}, {"reaction": "I(g) → I(surface)", "mean_from_the_starting_surface": {"r²SCAN+rVV10": -3.84, "RPBE": -2.79, "rev-vdW-DF2": -3.55}, "methods_on_its_sign": "they agree"}, {"reaction": "HI(g) → I(surface) + 1/2 H₂(g)", "mean_from_the_starting_surface": {"r²SCAN+rVV10": -2.74, "RPBE": -1.76, "rev-vdW-DF2": -2.42}, "methods_on_its_sign": "they agree"}], "taking_off_an_atom": {"about": "The energy to take one atom of the surface into the gas, alone or with ligands from within 5 Å. PET-MAD-S ranked up to 12 unlike atoms that have enough within that reach, mostly with only their own and the nearest others, and DFT relaxed what the easiest of those left behind. That had no further search, so each value is an upper bound on its reaction's energy in this cell. A lone atom was taken from a modified site. Bonds and moves are net changes, since a like atom can drop into the hole. Only these products were tried.", "from_this_surface": [{"leaves_as": "Ir(g)", "its_unpaired_electrons_in_r²SCAN+rVV10": 3, "energy_eV": {"r²SCAN+rVV10": 8.11, "RPBE": 6.85, "rev-vdW-DF2": 8.21}, "methods_on_the_sign": "they agree", "bonds_cut": {"Ir–Ir": 8, "Ir–I": 1}, "atoms_tried": 1, "largest_move_of_the_rest_Å": 0.09}], "from_the_starting_surface": [{"leaves_as": "Ir(g)", "its_unpaired_electrons_in_r²SCAN+rVV10": 3, "energy_eV": {"r²SCAN+rVV10": 8.32, "RPBE": 7.08, "rev-vdW-DF2": 8.44}, "methods_on_the_sign": "they agree", "bonds_cut": {"Ir–Ir": 8}, "atoms_tried": 1, "largest_move_of_the_rest_Å": 0.06}]}, "the_modified_layer": {"about": "All in r²SCAN+rVV10, as means over each group. For the surface's own atoms, two numbers are the values before and after the modification. Bonds are judged by distance. A back bond joins two of the starting surface's atoms, other than H and terminal groups, and counts as broken once it's 25% longer or another atom has gone into it. ICOHP (more negative for a stronger covalent bond, and not a bond energy) and the bond order ICOBI come from our DFT code's own, still provisional projection, and compare only between bonds of the same elements. Bader's charges are left out where their basins are in doubt. Löwdin's depend on the projection, and show only trends.", "added_atoms": [{"atoms": "1 I, bonded to 4 Ir", "height_over_those_Å": 1.88, "Bader_charge_e": 0.09, "Löwdin_charge_e": 0.23, "I–Ir": {"length_Å": 2.734, "ICOHP_eV": -1.69, "ICOBI": 0.28}}], "lowest_and_highest_added_atom_over_the_starting_top_Å": [1.92, 1.92], "mean_distance_to_the_nearest_like_added_atom_Å": {"I": 10.84}, "the_surface's_atoms": [{"atoms": "4 Ir, bonded to 1 I of the added atoms", "rise_Å": 0.04, "Bader_charge_e": [-0.06, -0.06], "change_of_Löwdin_charge_e": -0.01, "back_bonds_an_atom": {"before": 8.0, "kept": 8.0}, "kept_back_bonds": {"to": "Ir", "length_Å": [2.673, 2.699], "ICOHP_eV": [-1.62, -1.52], "ICOBI": [0.297, 0.272]}}], "broken_back_bonds_in_the_cell": 0}, "levels_eV": {"work_function_before_and_after": {"r²SCAN+rVV10": [5.73, 5.22], "RPBE": [5.4, 4.91], "rev-vdW-DF2": [5.8, 5.28]}, "its_change": {"r²SCAN+rVV10": -0.51, "RPBE": -0.49, "rev-vdW-DF2": -0.52}}, "other_structures": {"others_that_r²SCAN+rVV10_relaxed_to_within_0.01_to_0.2_eV_a_cell": 0, "some_with_other_sites_or_bonds (which needn't be the next lowest)": [{"r²SCAN+rVV10_energy_above_this_one_eV_a_cell": 0.48, "added_atoms": "1 I bonded to 4 Ir. Broken bonds of the surface's own: 8. New ones: 5."}]}, "structure": {"about": "Relaxed in r²SCAN+rVV10, in Cartesian Å, and without its 32 deepest atoms.", "cell": [[10.844, 0.0, 0.0], [0.0, 10.844, 0.0], [0.0, 0.0, 27.0]], "added": ["I 5.42 5.42 11.50"], "others": ["Ir 4.02 4.02 9.62", "Ir 6.82 6.82 9.62", "Ir 6.82 4.02 9.62", "Ir 4.02 6.82 9.62", "Ir 9.49 9.49 9.58", "Ir 9.49 1.35 9.58", "Ir 1.35 9.49 9.58", "Ir 1.35 1.35 9.58", "Ir 6.78 9.51 9.58", "Ir 6.78 1.33 9.58", "Ir 9.51 6.78 9.58", "Ir 9.51 4.06 9.58", "Ir 1.33 6.78 9.58", "Ir 1.33 4.06 9.58", "Ir 4.06 9.51 9.58", "Ir 4.06 1.33 9.58", "Ir 5.42 5.42 7.80", "Ir 8.13 2.72 7.79", "Ir 2.72 2.72 7.79", "Ir 8.13 8.13 7.79", "Ir 2.72 8.13 7.79", "Ir 2.71 5.42 7.78", "Ir 5.42 8.13 7.78", "Ir 5.42 2.71 7.78", "Ir 8.13 5.42 7.78", "Ir 0.00 0.00 7.77", "Ir 8.14 10.84 7.77", "Ir 0.00 8.14 7.77", "Ir 0.00 2.71 7.77", "Ir 2.71 0.00 7.77", "Ir 5.42 10.84 7.77", "Ir 0.00 5.42 7.77", "Ir 4.07 4.07 5.84", "Ir 4.07 6.78 5.84", "Ir 6.78 4.07 5.84", "Ir 6.78 6.78 5.84", "Ir 4.07 9.48 5.83", "Ir 4.07 1.36 5.83", "Ir 6.78 9.48 5.83", "Ir 6.78 1.36 5.83", "Ir 9.48 4.07 5.83", "Ir 9.48 6.78 5.83", "Ir 1.36 4.07 5.83", "Ir 1.36 6.78 5.83", "Ir 9.49 1.35 5.83", "Ir 1.35 1.35 5.83", "Ir 9.49 9.49 5.83", "Ir 1.35 9.49 5.83"]}, "run_times": ["r²SCAN+rVV10 relaxation of the starting surface in our DFT code, with other functionals' single points (80 atoms): 6,289 s on 16 vCPUs (Intel Xeon).", "r²SCAN+rVV10 relaxations of a gas in our DFT code, with other functionals' single points, 5 runs (1 to 2 atoms): 29 to 1,211 s each on 8 vCPUs (AMD EPYC).", "relaxations with the treatment undone, on the learned potential PET-MAD-S (1.6): 31 s on 32 vCPUs (Intel Xeon).", "r²SCAN+rVV10 relaxations of the surfaces that products leave behind, in our DFT code, with other functionals' single points, 2 runs (79 to 80 atoms): 1,375 to 1,644 s each on 32 vCPUs (AMD EPYC, Intel Xeon).", "basin hopping on the learned potentials PET-MAD-XS and PET-MAD-S (1.6), 2 runs (81 atoms): 631 to 1,126 s each on 16 vCPUs (AMD EPYC).", "r²SCAN+rVV10 relaxations of a coverage's candidates in our DFT code, with other functionals' single points (81 atoms): 3,209 s on 32 vCPUs (Intel Xeon).", "relaxations with a learned potential, and not DFT (81 atoms): 1 s on one shared H100."]}